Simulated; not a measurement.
{"step": "Ru(acac)* → Ru* + acac*", "abbreviations": {"acac": "acetylacetonate, C5H7O2"}, "face": "RuAl(110)", "about": "Part of a network of reactions for the thermal atomic layer deposition of RuAl on itself. The slab was cut from the crystal at rev-vdW-DF2's lattice (a = 2.993 Å), and is 6.3 Å thick, with its lowest 50% of atoms held and Al and Ru outermost. In rev-vdW-DF2 its surface energy is 42% above that of the lowest face that was tried, (100), at chemical potentials midway between those of the film's equilibria with its two neighbouring solids. In rev-vdW-DF2's tests of this slab with Cl, CO and an adatom, a finer k-mesh than the energies' moved an energy of adsorption by up to 0.007 eV (0.4%), a wider cell (where the site was the same) by 0.01 eV (0.6%), and more held layers by 0.05 eV (2.7%), where the percentages are of those energies' mean size. The clean slab has no moment in rev-vdW-DF2, but r²SCAN+rVV10 has a magnetic state that is 1 meV an atom lower, which isn't used.", "method": "Plane-wave PAW DFT in our DFT code. rev-vdW-DF2 made the structures and vibrations, from starts that learned potentials proposed, and r²SCAN+rVV10, optB88-vdW and RPBE are single points on those structures. optB88-vdW is close kin to rev-vdW-DF2, so their agreement shows little, and RPBE has no dispersion, so it binds large fragments too weakly. A star marks what is adsorbed. Each fragment is alone in its cell on a clean face, where a film that grows is crowded and rough. Energies are electronic, with no zero-point energy unless they say so. The slab is Al32Ru32, with its lowest 32 atoms held, in a cell of 1.01 nm² by 25 Å, with a dipole correction. Its k-mesh is 2×2 shifted for structures and 3×3 for energies, which are extrapolated from a Gaussian smearing of 0.2 eV. Each energy had a search for lower electronic states. rev-vdW-DF2's also tested for a magnet, and the other methods have spin only where it found one. Wavenumbers are with the slab held still, so by the reduced mass the stretch of a bond to one of its atoms is too low, by up to about half where that atom is much the lighter. Reactants and products are each at their lowest found, and apart, from runs that aren't among those timed here. Atoms count as bonded within 1.22 times the sum of their covalent radii plus 0.1 Å, and hollows of different stacking aren't told apart.", "search": "The learned potential PET-MAD began 32 scans, and refined the lowest, which it also tried at 24 other places. Another learned potential climbed from 32 copies of the lowest tops. DFT tried 1 of the lowest paths, and a lower one may exist. Moves between sites and conformers are taken to be faster than the step. One calculator jumped between all these structures, which is the likely cause of any warning on its trajectory's energy.", "known_errors": ["Against 15 barriers of small molecules on Ru, Rh, Ir and NiAl, derived from measurements (three are those of functionals that match molecular beams, one of them RPBE), the mean absolute error was 0.41 eV (46% of the mean size) in rev-vdW-DF2, 0.50 (55%) in r²SCAN+rVV10, 0.35 (39%) in optB88-vdW and 0.16 (18%) in RPBE. On average rev-vdW-DF2 put the 7 from the gas 0.56 eV (77%) too low, the 5 splittings on the surface 0.29 eV (31%) too low and the 3 recombinations 0.28 eV (22%) too high. In rev-vdW-DF2, 29 differences between them of over 0.2 eV (0.87 on average) were 58% off, and 86% had the right sign. So rev-vdW-DF2 missed our pass mark (0.2 eV and 25%, with differences under 50% off and 85% right in sign). RPBE met it. Trends between faces are barely tested. No measured case had a halogen, a precursor or a large ligand, or was on Mo or a silicide.", "In all 26 whole reactions that were checked against tabulated enthalpies (of metal halides, carbonyls and RuO₄), all four methods put the way from the gaseous precursor to the film too far uphill, by a mean 1.6 to 1.9 eV a molecule (47% to 57% of the mean size). Their spread doesn't show this error, and how it's shared among the steps is unknown.", "A random 162 steps were searched again on PET-MAD alone, about three times as hard and from another seed. In rev-vdW-DF2 its top was over 0.1 eV lower (about 14% of a typical barrier) in 24, and that much higher in 11. Only 10 of the lower ones were converged saddles that lead to the products, and those were at most 0.5 eV lower.", "As a test of the program alone, VASP made r²SCAN+rVV10 single points on the same structures for 1099 steps of smaller fragments without spin. Its barriers differed from our DFT code's by a mean 0.004 eV (0.6% of their mean size), and by at most 0.03."], "outcome": "The top is a saddle that was converged on DFT's forces, with a negative curvature along its mode. DFT relaxations from its two sides gave the structures before and after it. Those could stop at 0.05 eV/Å, so either may be a shelf and no true minimum.", "top_above_the_reactants_eV": {"rev-vdW-DF2": 0.48, "r²SCAN+rVV10": 0.59, "optB88-vdW": 0.48, "RPBE": 0.69, "range": "0.21 eV, 38% of their mean size (0.11 eV without RPBE)"}, "reaction_energy_eV": {"rev-vdW-DF2": -0.04, "r²SCAN+rVV10": -0.04, "optB88-vdW": -0.03, "RPBE": 0.09, "range": "0.13 eV, of values near zero (0.01 eV without RPBE)", "signs": "differ, but only by RPBE's"}, "rates": {"about": "By transition-state theory, at kT/h over the highest in free energy of the top and the two sides, with no tunnelling, diffusion or count of equivalent paths. Where two fragments meet, a constant is per site, and is to be multiplied by both coverages. The adsorbate's atoms vibrate harmonically on a rigid slab, with imaginary modes and those under 50 cm⁻¹ raised to that, which understates the entropy of what is loosely bound.", "°C": [200, 300, 400], "forward": {"rev-vdW-DF2_zero_point_change_to_the_top_eV": -0.02, "rev-vdW-DF2_prefactor_over_the_top_at_300_°C_per_s": "1.9e+12", "log10_rate_constant_per_s": {"rev-vdW-DF2": [7.3, 8.2, 8.8], "r²SCAN+rVV10": [6.2, 7.3, 8.0], "optB88-vdW": [7.3, 8.2, 8.8], "RPBE": [5.1, 6.4, 7.2], "range": [2.2, 1.8, 1.6], "range_without_RPBE": [1.1, 0.9, 0.8]}}, "backward": {"rev-vdW-DF2_zero_point_change_to_the_top_eV": -0.01, "rev-vdW-DF2_prefactor_over_the_top_at_300_°C_per_s": "6.9e+12", "log10_rate_constant_per_s": {"rev-vdW-DF2": [7.4, 8.4, 9.0], "r²SCAN+rVV10": [6.3, 7.4, 8.3], "optB88-vdW": [7.5, 8.5, 9.2], "RPBE": [6.6, 7.7, 8.5], "range": [1.2, 1.1, 0.9], "range_without_RPBE": [1.2, 1.1, 0.9]}}}, "in_rev-vdW-DF2": {"apart": {"Ru(acac)*": "Ru to 2 Al and 2 Ru; C to 1 Ru (×2); O to 2 Al and 1 Ru", "Ru*": "Ru to 2 Al and 2 Ru", "acac*": "C to 1 Ru (×3); O to 1 Al; O to 1 Al and 1 Ru"}, "along_the_path": {"before": {"eV_against_the_top_on_the_structures_mesh": -0.21, "parting_Ru1–O15_Å": 2.1, "bonded": "Ru to 2 Al and 2 Ru; C to 1 Ru (×3); O to 1 Al and 1 Ru; O to 1 Al"}, "top": {"eV_against_the_top_on_the_structures_mesh": 0.0, "parting_Ru1–O15_Å": 2.77, "bonded": "Ru to 2 Al and 2 Ru; C to 1 Ru (×3); O to 2 Al and 1 Ru; O to 1 Al"}, "after": {"eV_against_the_top_on_the_structures_mesh": -0.26, "parting_Ru1–O15_Å": 3.19, "bonded": "Ru to 2 Al and 2 Ru; C to 1 Ru (×3); O to 1 Al and 1 Ru; O to 2 Al and 1 Ru"}}, "at_the_top": {"bonds_to_the_slab_Å": {"Ru1–Ru(s)": [2.32, 2.35], "Ru1–Al(s)": [2.56, 2.63], "C6–Ru(s)": [2.11], "O7–Al(s)": [1.93, 2.33], "O7–Ru(s)": [2.2], "C8–Ru(s)": [2.29], "C10–Ru(s)": [2.22], "O15–Al(s)": [1.95]}, "own_bonds_Å": {"C2–C6": 1.51, "C6–O7": 1.39, "C6–C8": 1.48, "C8–C10": 1.44, "C10–C11": 1.5, "C10–O15": 1.37}, "bader_charge_e": -2.26, "bader_charges_e": {"Ru1": -0.65, "C2": 0.03, "C6": 0.41, "O7": -1.26, "C8": -0.14, "C10": 0.46, "C11": 0.04, "O15": -1.25}, "work_function_eV": {"clean": 4.91, "with_it": 4.08}, "d_band_centre_of_the_bonded_atoms_when_clean_eV": -0.83, "largest_move_of_a_slab_atom_Å": 0.35, "wavenumbers_cm-1": "99i 83 84 136 141 167 184 205 229 234 244 252 288 348 359 421 447 502 556 640 780 816 887 925 985 997 1009 1088 1177 1196 1235 1344 1349 1390 1412 1413 1418 1427 2904 2905 2971 2982 3016 3022 3026", "structure_Å": "Ru1 0.00 0.00 1.52; C2 6.49 1.40 3.08; H3 6.89 2.39 2.83; H4 7.33 0.70 3.22; H5 5.93 1.46 4.04; C6 5.57 0.91 2.00; O7 4.67 1.88 1.54; C8 5.05 -0.47 2.09; H9 5.74 -1.15 2.61; C10 3.66 -0.83 2.19; C11 3.20 -1.88 3.16; H12 2.26 -2.34 2.83; H13 3.02 -1.41 4.15; H14 3.95 -2.67 3.28; O15 2.74 0.14 1.87; Al(s) 1.62 -1.30 0.03; Al(s) -1.87 1.20 0.11; Ru(s) 0.78 1.40 -0.15; Ru(s) -1.06 -1.39 -0.05; Ru(s) 6.01 1.16 -0.05; Al(s) 5.00 3.66 0.07; Al(s) 3.30 1.22 0.34; Ru(s) 4.26 -1.28 0.10"}}, "run_times": ["a search for a fragment's poses with the learned potential PET-MAD (79 atoms): 822 s on 16 vCPUs (Intel Xeon).", "a search for a step's saddles with the learned potential PET-MAD (79 atoms): 1,448 s on 16 vCPUs (AMD EPYC).", "rev-vdW-DF2 search for a saddle and its ends in our DFT code, with the learned potential PET-MAD choosing the steps (79 atoms): 492 s on 16 vCPUs (Intel Xeon).", "rev-vdW-DF2 relaxation of a slab in our DFT code (64 atoms): 22 s on 16 vCPUs (AMD EPYC).", "rev-vdW-DF2 single point on a slab in our DFT code, with a search for lower electronic states, 3 runs (64 to 79 atoms): 15 to 615 s each on 16 vCPUs (AMD EPYC, Intel Xeon).", "r²SCAN+rVV10 single point on a slab in our DFT code, with a search for lower electronic states, 2 runs (64 to 79 atoms): 138 to 202 s each on 16 vCPUs (Intel Xeon).", "optB88-vdW single point on a slab in our DFT code, with a search for lower electronic states, 2 runs (64 to 79 atoms): 29 to 42 s each on 16 vCPUs (AMD EPYC).", "RPBE single point on a slab in our DFT code, with a search for lower electronic states, 2 runs (64 to 79 atoms): 24 to 41 s each on 16 vCPUs (AMD EPYC).", "searches for saddles and their ends with a learned potential, and not DFT (79 atoms): 18 s on one shared H100.", "rev-vdW-DF2 force constants of an adsorbate by finite differences in our DFT code, 3 runs (79 atoms): 471 to 549 s each on 16 vCPUs (AMD EPYC)."]}